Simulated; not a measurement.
{"step": "CH3C* → CH2C* + H*", "face": "PtSi(011)", "about": "Part of a network of reactions for the thermal atomic layer deposition of PtSi on itself. The slab was cut from the crystal at rev-vdW-DF2's lattice (a = 5.657, b = 3.626, c = 5.967 Å), and is 8.2 Å thick, with its lowest 50% of atoms held and Si outermost. In rev-vdW-DF2 it had the lowest surface energy of 37 endings of 9 low-index faces that aren't polar, each in its smallest cell, at chemical potentials midway between those of the film's equilibria with its two neighbouring solids. In rev-vdW-DF2's tests of this slab with Cl, CO and an adatom, a finer k-mesh than the energies' moved an energy of adsorption by up to 0.02 eV (1.4%), and more held layers by 0.11 eV (9.7%), where the percentages are of those energies' mean size.", "method": "Plane-wave PAW DFT in our DFT code. rev-vdW-DF2 made the structures and vibrations, from starts that learned potentials proposed, and r²SCAN+rVV10, optB88-vdW and RPBE are single points on those structures. optB88-vdW is close kin to rev-vdW-DF2, so their agreement shows little, and RPBE has no dispersion, so it binds large fragments too weakly. A star marks what is adsorbed. Each fragment is alone in its cell on a clean face, where a film that grows is crowded and rough. Energies are electronic, with no zero-point energy unless they say so. The slab is Pt48Si48, with its lowest 48 atoms held, in a cell of 1.58 nm² by 25 Å, with a dipole correction. Its k-mesh is 2×2 shifted for structures and 2×2 shifted for energies, which are extrapolated from a Gaussian smearing of 0.2 eV. Each energy had a search for lower electronic states. rev-vdW-DF2's also tested for a magnet, and the other methods have spin only where it found one. Wavenumbers are with the slab held still, so by the reduced mass the stretch of a bond to one of its atoms is too low, by up to about half where that atom is much the lighter. Reactants and products are each at their lowest found, and apart, from runs that aren't among those timed here. Atoms count as bonded within 1.22 times the sum of their covalent radii plus 0.1 Å, and hollows of different stacking aren't told apart.", "search": "The learned potential PET-MAD began 18 scans and 40 guesses with the bonds half made, and refined the lowest, which it also tried at 24 other places. Another learned potential climbed from 32 copies of the lowest tops. DFT tried 3 of the lowest paths, and a lower one may exist. Moves between sites and conformers are taken to be faster than the step. One calculator jumped between all these structures, which is the likely cause of any warning on its trajectory's energy.", "known_errors": ["Against 15 barriers of small molecules on Ru, Rh, Ir and NiAl, derived from measurements (three are those of functionals that match molecular beams, one of them RPBE), the mean absolute error was 0.41 eV (46% of the mean size) in rev-vdW-DF2, 0.50 (55%) in r²SCAN+rVV10, 0.35 (39%) in optB88-vdW and 0.16 (18%) in RPBE. On average rev-vdW-DF2 put the 7 from the gas 0.56 eV (77%) too low, the 5 splittings on the surface 0.29 eV (31%) too low and the 3 recombinations 0.28 eV (22%) too high. In rev-vdW-DF2, 29 differences between them of over 0.2 eV (0.87 on average) were 58% off, and 86% had the right sign. So rev-vdW-DF2 missed our pass mark (0.2 eV and 25%, with differences under 50% off and 85% right in sign). RPBE met it. Trends between faces are barely tested. No measured case had a halogen, a precursor or a large ligand, or was on Mo or a silicide.", "A random 162 steps were searched again on PET-MAD alone, about three times as hard and from another seed. In rev-vdW-DF2 its top was over 0.1 eV lower (about 14% of a typical barrier) in 24, and that much higher in 11. Only 10 of the lower ones were converged saddles that lead to the products, and those were at most 0.5 eV lower.", "As a test of the program alone, VASP made r²SCAN+rVV10 single points on the same structures for 1099 steps of smaller fragments without spin. Its barriers differed from our DFT code's by a mean 0.004 eV (0.6% of their mean size), and by at most 0.03."], "outcome": "The top is a saddle that was converged on DFT's forces, with a negative curvature along its mode. DFT relaxations from its two sides gave the structures before and after it. Those could stop at 0.05 eV/Å, so either may be a shelf and no true minimum.", "top_above_the_reactants_eV": {"rev-vdW-DF2": 0.9, "r²SCAN+rVV10": 0.95, "optB88-vdW": 0.98, "RPBE": 0.93, "range": "0.08 eV, 9% of their mean size (0.08 eV without RPBE)"}, "reaction_energy_eV": {"rev-vdW-DF2": -0.02, "r²SCAN+rVV10": -0.12, "optB88-vdW": -0.06, "RPBE": -0.24, "range": "0.22 eV, 200% of their mean size (0.10 eV without RPBE)", "signs": "too near zero to tell"}, "rates": {"about": "By transition-state theory, at kT/h over the highest in free energy of the top and the two sides, with no tunnelling, diffusion or count of equivalent paths. Where two fragments meet, a constant is per site, and is to be multiplied by both coverages. The adsorbate's atoms vibrate harmonically on a rigid slab, with imaginary modes and those under 50 cm⁻¹ raised to that, which understates the entropy of what is loosely bound.", "°C": [200, 300, 400], "forward": {"rev-vdW-DF2_zero_point_change_to_the_top_eV": -0.15, "rev-vdW-DF2_prefactor_over_the_top_at_300_°C_per_s": "3.1e+12", "log10_rate_constant_per_s": {"rev-vdW-DF2": [4.4, 5.9, 6.9], "r²SCAN+rVV10": [4.0, 5.5, 6.6], "optB88-vdW": [3.6, 5.2, 6.3], "RPBE": [4.1, 5.6, 6.7], "range": [0.8, 0.7, 0.6], "range_without_RPBE": [0.8, 0.7, 0.6]}}, "backward": {"rev-vdW-DF2_zero_point_change_to_the_top_eV": -0.04, "rev-vdW-DF2_prefactor_over_the_top_at_300_°C_per_s": "2.2e+12", "log10_rate_constant_per_s": {"rev-vdW-DF2": [2.9, 4.6, 5.7], "r²SCAN+rVV10": [1.5, 3.4, 4.7], "optB88-vdW": [1.7, 3.6, 4.9], "RPBE": [0.3, 2.4, 3.9], "range": [2.6, 2.2, 1.8], "range_without_RPBE": [1.4, 1.2, 1.0]}}}, "in_rev-vdW-DF2": {"apart": {"CH3C*": "C to 1 Pt and 2 Si", "CH2C*": "C to 2 Si", "H*": "H to 1 Si"}, "along_the_path": {"before": {"eV_against_the_top_on_the_structures_mesh": -0.17, "parting_C2–H3_Å": 1.12, "bonded": "C to 1 Pt and 1 Si"}, "top": {"eV_against_the_top_on_the_structures_mesh": 0.0, "parting_C2–H3_Å": 1.39, "bonded": "C to 1 Pt and 1 Si; H to 1 Si"}, "after": {"eV_against_the_top_on_the_structures_mesh": -0.96, "parting_C2–H3_Å": 3.33, "bonded": "C to 1 Pt and 1 Si; H to 1 Si"}}, "at_the_top": {"bonds_to_the_slab_Å": {"C1–Si(s)": [1.8], "C1–Pt(s)": [2.14], "H3–Si(s)": [1.77]}, "own_bonds_Å": {"C1–C2": 1.4, "C2–H3": 1.39, "C2–H4": 1.1, "C2–H5": 1.1}, "bader_charge_e": -0.94, "bader_charges_e": {"C1": -0.91, "C2": -0.03, "H3": -0.11, "H4": 0.05, "H5": 0.06}, "work_function_eV": {"clean": 5.07, "with_it": 4.8}, "d_band_centre_of_the_bonded_atoms_when_clean_eV": -3.28, "largest_move_of_a_slab_atom_Å": 0.08, "wavenumbers_cm-1": "934i 167 251 361 424 512 606 971 999 1155 1269 1351 1442 2962 3032", "structure_Å": "C1 0.00 0.00 0.86; C2 0.55 0.68 1.95; H3 1.88 0.83 1.57; H4 0.60 0.16 2.92; H5 0.35 1.75 2.04; Pt(s) 0.36 0.83 -1.08; Si(s) 0.19 -1.55 -0.02; Si(s) 2.68 1.03 0.00"}}, "doubts": ["Some of these results are doubtful; see the notes after them."], "notes_on_the_results": {"doubts": ["CH3C* moves an atom of the slab by 0.78 Å, so it doesn't simply lie on the face as that was cut.", "CH2C* moves an atom of the slab by 1.03 Å, so it doesn't simply lie on the face as that was cut."]}, "run_times": ["a search for a fragment's poses with the learned potential PET-MAD (101 atoms): 201 s on 16 vCPUs (AMD EPYC).", "a search for a step's saddles with the learned potential PET-MAD (101 atoms): 971 s on 16 vCPUs (AMD EPYC).", "rev-vdW-DF2 search for a saddle and its ends in our DFT code, with the learned potential PET-MAD choosing the steps (101 atoms): 975 s on 16 vCPUs (AMD EPYC).", "rev-vdW-DF2 relaxation of a slab in our DFT code (96 atoms): 43 s on 16 vCPUs (AMD EPYC).", "rev-vdW-DF2 single point on a slab in our DFT code, with a search for lower electronic states, 3 runs (96 to 101 atoms): 25 to 295 s each on 16 vCPUs (AMD EPYC).", "r²SCAN+rVV10 single point on a slab in our DFT code, with a search for lower electronic states, 2 runs (96 to 101 atoms): 137 to 152 s each on 16 vCPUs (AMD EPYC).", "optB88-vdW single point on a slab in our DFT code, with a search for lower electronic states, 2 runs (96 to 101 atoms): 42 to 68 s each on 16 vCPUs (AMD EPYC, Intel Xeon).", "RPBE single point on a slab in our DFT code, with a search for lower electronic states, 2 runs (96 to 101 atoms): 25 to 134 s each on 16 vCPUs (AMD EPYC, Intel Xeon).", "searches for saddles and their ends with a learned potential, and not DFT (101 atoms): 9 s on one shared H100.", "rev-vdW-DF2 force constants of an adsorbate by finite differences in our DFT code (101 atoms): 507 s on 16 vCPUs (AMD EPYC)."]}